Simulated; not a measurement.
{"formula": "Bi3In3S8", "space_group": "R-3m", "property": "lattice thermal conductivity", "of": {"temperature_K": 300}, "method": {"name": "harmonic phonons by finite displacements in r²SCAN+rVV10", "program": "Our DFT code for the forces and phonopy 4.13 for the interpolation, with our own scripts for the force constants and sums", "known_error": "In our tests of r²SCAN, 11 of 136 crystals with a measured structure had an imaginary mode, and in 7 crystals whose lowest mode was at 20i to 73i cm⁻¹, VASP's lay within 9 cm⁻¹ of it."}, "notes": ["The electrons are smeared by 0.15 eV, which weakens any anomaly that comes from the Fermi surface.", "In a metal an imaginary mode can depend on the functional: in our test on a compound without moments, one of about 70i cm⁻¹ in r²SCAN was a real 75 in PBEsol.", "The k-points can move a metal's low modes far: in our tests a denser mesh raised one by half in one metal, and made a large imaginary one real in another.", "Wavevectors q are in the reciprocal axes of the conventional cell.", "The vibrations are calculated without spin–orbit coupling, which can shift them with such heavy atoms."], "caution": "Some of these results are doubtful; see the notes after them.", "structure": {"cell": {"a": 8.145, "c": 19.346}, "sites": [["Bi", "9d", 0.5, 0, 0.5], ["In", "3a", 0, 0, 0], ["In", "6c", 0, 0, 0.3817], ["S", "6c", 0, 0, 0.2487], ["S", "18h", 0.1568, 0.8432, 0.0806]], "relaxed_in": "r²SCAN+rVV10", "starting_structure": "a calculated one from the Alexandria database"}, "values": {"conductivity_W_per_m_K": null}, "ground_state": {"method": "r²SCAN+rVV10", "program": "our DFT code", "energy_above_hull_meV_per_atom": 125, "magnetic_order": "none"}, "notes_on_the_results": {"notes": ["No conductivity was calculated, since the Boltzmann equation needs every phonon to be real.", "The imaginary modes weren't calculated again with more k-points, although too few can make one where the bands are steep.", "There are imaginary modes at 2 of the 4 wavevectors that were calculated. The lowest calculated mode is 43i cm⁻¹ at q = (0, 1/2, 1). It has 46% of its kinetic energy on S, 28% on In and 26% on Bi. S moves furthest. So the crystal, as calculated, would distort at 0 K, unless zero-point motion prevents it. Heat can make such a structure stable, which harmonic phonons can't show.", "The remaining notes are on the crystal's structure and ground state.", "Spin–orbit coupling takes the ground state's density of states at the Fermi level from 0.22 to 0.32 per eV per atom."]}, "run_times": {"this_property": ["Our DFT code, r²SCAN+rVV10 single point (14 atoms, 128 k-points): 26 s on 4 vCPUs (AMD EPYC).", "Our DFT code, r²SCAN+rVV10 single point, 47 runs: from 17 s (14 atoms, 128 k-points) to 57 s (28 atoms, 64 k-points) on 16 vCPUs (AMD EPYC), summing to 30 min.", "phonopy, phonon spectrum and thermal properties from given force constants (14 atoms): 2 s on 4 vCPUs (AMD EPYC).", "phonopy, phonon density of states from given force constants (14 atoms): 2 s on 4 vCPUs (AMD EPYC).", "Together these used 8.2 vCPU-hours."]}}